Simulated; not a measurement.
{"formula": "CaPdTe", "space_group": "P6_3mc", "property": "plasma frequency and Fermi velocity", "method": {"name": "r²SCAN", "program": "The DFT code and BoltzTraP2 26.3.1", "known_error": "In our tests on 28 metals, its plasma frequencies missed the measured ones by 13% in the median and were mostly too high, most of all in the magnets Fe and FeSn, at 1.7 and 2.6 times the measured."}, "caution": "Some of these results are doubtful; see the notes after them.", "structure": {"cell": {"a": 4.58, "c": 7.958}, "sites": [["Ca", "2a", 0, 0, 0], ["Pd", "2b", "1/3", "2/3", 0.2454], ["Te", "2b", "1/3", "2/3", 0.752]], "relaxed_in": "r²SCAN", "starting_structure": "a calculated one from the Alexandria database"}, "values": {"plasma_frequency_eV": null, "rms_fermi_velocity_1e5_m_per_s": null, "resistivity_times_mean_free_path_1e-16_ohm_m2": null}, "ground_state": {"method": "r²SCAN", "program": "dft", "energy_above_hull_meV_per_atom": 79, "magnetic_order": "none"}, "notes_on_the_results": {"notes": ["The sums over the Fermi surface are at 300 K, without spin–orbit coupling. The plasma frequency is Drude's, unscreened. All electrons are taken to have one mean free path λ, which isn't calculated. Correlations that make electrons heavier are left out. The figures below failed a check, so they are only a guide, and aren't given as values.", "The plasma frequency is 0.26 eV in the ab plane and 0.07 along c, with a root mean square of 0.22. The root-mean-square velocity is 4.37 × 10⁵ m/s. On their own k-mesh, these sums have 0.002 states per eV and atom at the Fermi level.", "The resistivity times λ is 3700 × 10⁻¹⁶ Ω m² in the ab plane and 28000 along c, with a harmonic mean of 5100. A product of over 999 isn't given as a value, since it is only rough, and the k-mesh's noise can make it far too low.", "With under 0.02 states per eV and atom at the Fermi level the sums are unsure, since the k-meshes may miss or misjudge such small pockets of carriers. The valence and conduction bands overlap by next to nothing, if at all, so the number of carriers depends strongly on the temperature.", "These figures aren't quite converged: between the two densest k-meshes that were used, the lowest, the middle and the highest plasma frequency differ by 0.01, 0.01 and 0.01 eV, and their root mean square by 4%.", "A plasma frequency under 0.2 eV may be mostly the k-mesh's noise.", "A check of the slopes at some points suggests that the interpolation makes the plasma frequency about 5% too high.", "The remaining notes are on the crystal's structure and ground state.", "The ground state's bands, in r²SCAN, touch or overlap only slightly, and that functional can close a real gap."]}, "run_times": {"this_property": ["r²SCAN single point with band energies, 2 runs (6 atoms, 405 k-points): 28 s (bands at 120 k-points) and 32 s (bands at 56 k-points) on 4 vCPUs (Intel Xeon).", "r²SCAN single point with band energies, 19 runs (6 atoms, 405 k-points): from 6 s (bands at 320 k-points) to 66 s (bands at 1,700 k-points) on 16 vCPUs, summing to 7.5 min.", "BoltzTraP2, band interpolation and Boltzmann transport, 5 runs (6 atoms, 4 bands): from 3 s (56 irreducible k-points) to 18 s (1,848 irreducible k-points) on 4 vCPUs (AMD EPYC), summing to 34 s.", "BoltzTraP2, band interpolation and Boltzmann transport, 2 runs (6 atoms, 4 bands): 2.4 min (5,100 irreducible k-points) and 22 min (14,112 irreducible k-points) on 32 vCPUs (Intel Xeon).", "Together these used 15 vCPU-hours."]}}